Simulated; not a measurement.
{"formula": "Hf3Co2Zn3", "space_group": "P-62m", "property": "plasma frequency and Fermi velocity", "method": {"name": "r²SCAN", "program": "The DFT code and BoltzTraP2 26.3.1", "known_error": "In our tests on 28 metals, its plasma frequencies missed the measured ones by 13% in the median and were mostly too high, most of all in the magnets Fe and FeSn, at 1.7 and 2.6 times the measured."}, "notes": ["BoltzTraP2 interpolated the bands from 510 irreducible k-points. The sums over the Fermi surface are at 300 K, without spin–orbit coupling. The plasma frequency is Drude's, unscreened. All electrons are taken to have one mean free path λ, which isn't calculated. Correlations that make electrons heavier are left out.", "These are the figures of the magnetic order that is given, and can change much with that order.", "The remaining notes are on the crystal's structure and ground state.", "r²SCAN puts the magnetic metals Cr, Fe and Co too low in energy beside many of their compounds, so one that has been made can seem unstable, most of all where that element is among its competing phases.", "r²SCAN can give a metal moments that are too large, or that the real one lacks, and can choose the wrong order."], "values": {"plasma_frequency_eV": 3.37, "rms_fermi_velocity_1e5_m_per_s": 3.28, "resistivity_times_mean_free_path_1e-16_ohm_m2": 15.6, "lowest_plasma_frequency_eV": 3.04, "highest_plasma_frequency_eV": 3.94, "resistivity_times_mean_free_path_along_best_axis_1e-16_ohm_m2": 13.2, "resistivity_times_mean_free_path_along_worst_axis_1e-16_ohm_m2": 17.2}, "structure": {"cell": {"a": 6.844, "c": 3.185}, "sites": [["Hf", "3f", 0.4229, 0, 0], ["Co", "2d", "1/3", "2/3", 0.5], ["Zn", "3g", 0.7733, 0, 0.5]], "relaxed_in": "r²SCAN", "starting_structure": "a calculated one from the Alexandria database"}, "ground_state": {"method": "r²SCAN", "program": "dft", "energy_above_hull_meV_per_atom": 55, "magnetic_order": "antiferromagnetic"}, "notes_on_the_results": {"notes": ["The plasma frequency is 3.04 eV in the ab plane and 3.94 along c, with a root mean square of 3.37. On their own k-mesh, these sums have 0.65 states per eV and atom at the Fermi level.", "The resistivity times λ is 17.2 × 10⁻¹⁶ Ω m² in the ab plane and 13.2 along c, with a harmonic mean of 15.6."]}, "run_times": {"this_property": ["r²SCAN single point with band energies, 5 runs (8 atoms, 1,024 k-points, spin-polarised): from 23 s (bands at 72 k-points) to 55 s (bands at 510 k-points) on 16 vCPUs (AMD EPYC), summing to 3.4 min.", "BoltzTraP2, band interpolation and Boltzmann transport, 3 runs (8 atoms, 10 bands): from 5 s (72 irreducible k-points) to 6 s (510 irreducible k-points) on 4 vCPUs (AMD EPYC), summing to 16 s.", "Together these used 56 vCPU-minutes."]}}